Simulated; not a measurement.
{"formula": "K2SrCeO4", "space_group": "P2/m", "property": "electric field gradients and quadrupole couplings", "method": {"name": "r²SCAN", "program": "dft", "known_error": "In our tests on 74 crystals, 83 quadrupole couplings of various elements lay typically 10% from the measured ones, and within 25% four times in five, though small ones can be far off."}, "notes": ["The gradients are for atoms at rest. Vzz is the tensor's principal value of largest size. A coupling is the size of eQVzz/h, for the isotope's tabulated quadrupole moment Q (Stone, IAEA, INDC(NDS)-0833, 2021). A site's number counts its element's sites in the structure's order.", "Spin–orbit coupling is left out, which can move the gradients at and beside Ce. In our tests it moved some heavy elements' by next to nothing, and Bi's in Bi₂Se₃ by over half.", "The remaining notes are on the crystal's structure and ground state.", "The gap in r²SCAN is typically 20 to 30% too narrow, by our tests."], "caution": "Some of these results are doubtful; see the notes after them.", "values": {"sites": {"K1": {"Vzz_1e21_V_per_m2": -2.25, "asymmetry": 0.17, "Vzz_axis": "at 40° to its shortest bond (to O)", "isotope": "39K", "quadrupole_coupling_size_MHz": 3.28, "highest_NQR_line_MHz": 1.65}, "K2": {"Vzz_1e21_V_per_m2": -3.89, "asymmetry": 0.48, "Vzz_axis": "at 37° to its shortest bond (to O)", "isotope": "39K", "quadrupole_coupling_size_MHz": 5.67, "highest_NQR_line_MHz": 2.94}, "Sr": {"Vzz_1e21_V_per_m2": 9.72, "asymmetry": 0.64, "isotope": "87Sr", "quadrupole_coupling_size_MHz": 71.7, "highest_NQR_line_MHz": 11.6}, "Ce": {"Vzz_1e21_V_per_m2": 21.2, "asymmetry": 0.3}, "O1": {"Vzz_1e21_V_per_m2": 1.2, "asymmetry": 0.96, "isotope": "17O", "quadrupole_coupling_size_MHz": 0.741, "highest_NQR_line_MHz": 0.197}, "O2": {"Vzz_1e21_V_per_m2": -1.93, "asymmetry": 0.34, "isotope": "17O", "quadrupole_coupling_size_MHz": 1.19, "highest_NQR_line_MHz": 0.35}}}, "structure": {"cell": {"a": 6.274, "b": 3.636, "c": 6.526, "beta": 108.79}, "sites": [["K", "1a", 0, 0, 0], ["K", "1e", 0.5, 0.5, 0], ["Sr", "1f", 0, 0.5, 0.5], ["Ce", "1g", 0.5, 0, 0.5], ["O", "2m", 0.2675, 0, 0.6892], ["O", "2n", 0.289, 0.5, 0.3065]], "relaxed_in": "r²SCAN", "starting_structure": "a calculated one from the Alexandria database"}, "ground_state": {"method": "r²SCAN", "program": "dft", "energy_above_hull_meV_per_atom": 0, "magnetic_order": "none"}, "notes_on_the_results": {"notes": ["Where the asymmetry is near 1, Vzz's sign and axis say little."]}, "run_times": {"this_property": ["r²SCAN single point with electric field gradients (8 atoms, 250 k-points): 44 s on 4 vCPUs (Intel Xeon)."]}}